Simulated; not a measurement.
{"formula": "ScHfRuRh", "space_group": "P4mm", "property": "orbital make-up of the electronic states", "method": {"name": "r²SCAN, with Löwdin's projections of the states", "program": "our DFT code", "known_error": "In our tests on 61 crystals, our DFT code and VASP agreed within 0.05 eV on a centre and 1 point on a share nine times in ten, but another choice of orbitals often changes a share by 10 to 60% of itself, and typically moves a centre by 0.1 eV, or by 0.3 for an early metal's d and 0.7 for a metal's p."}, "notes": ["Our DFT code projects the states on free atoms' orbitals, made orthogonal by Löwdin's method, and our own script averages over energy, so counts and shares are approximate.", "A shell's centre is the mean energy of the middle 80% of its filled states, over all its element's atoms, and its marks are the means around their 10% and 90% points. Its count includes its share of the bonds, so a formally empty shell has one too.", "Energies are from the Fermi level, and states are counted down to −12 eV, or −17 for Sc 3d and Hf 5d. A shell may have gaps between its marks, so its centre is a mean and needn't be a level. Weight in a distant band can pull a mark far out, and the centre too.", "Densities of states are of both spins, and are converged to about 5%, except beside narrow peaks and in dips. Those at the Fermi level are averaged over about 0.1 eV, so beside a steep edge they take in its tail.", "The rest of the states lies in shells that aren't named, such as most elements' outer s, or in no orbital, as between the atoms. Most metals' empty p shells aren't projected on, so their neighbours' counts and shares take in part of that weight.", "The d shell of Sc is wide enough to take in part of the neighbours' states, so its weight in the filled states and at the Fermi level can be too high.", "These states are calculated without spin–orbit coupling, which would split Hf 5d."], "structure": {"cell": {"a": 3.231, "c": 6.426}, "sites": [["Sc", "1a", 0, 0, 0], ["Hf", "1a", 0, 0, 0.4923], ["Ru", "1b", 0.5, 0.5, 0.2525], ["Rh", "1b", 0.5, 0.5, 0.7432]], "relaxed_in": "r²SCAN", "starting_structure": "a calculated one from the Alexandria database"}, "values": {"filled_shells": {"Sc 3d": {"electrons_per_atom": 1.8, "centre_eV": -2.56, "lower_mark_eV": -4.3, "upper_mark_eV": -0.9}, "Hf 5d": {"electrons_per_atom": 2.9, "centre_eV": -3.17, "lower_mark_eV": -4.7, "upper_mark_eV": -1.1}, "Ru 4d": {"electrons_per_atom": 7.4, "centre_eV": -2.6, "lower_mark_eV": -4.1, "upper_mark_eV": -1.5}, "Rh 4d": {"electrons_per_atom": 8.4, "centre_eV": -3.18, "lower_mark_eV": -4.5, "upper_mark_eV": -1.8}}, "states_at_the_fermi_level_per_eV_per_atom": 0.28, "mean_states_per_eV_per_atom_in_ranges_from_the_fermi_level": {"−1.5 to 0 eV": 0.44, "−0.3 to 0 eV": 0.2, "0 to 0.3 eV": 0.34, "0 to 1.5 eV": 0.76}, "shares_at_the_fermi_level_percent": {"Rh 4d": 27, "Hf 5d": 20, "Sc 3d": 20, "Ru 4d": 9, "the rest": 23}, "states_at_the_fermi_level_per_eV_per_atom_of_its_element": {"Sc 3d": 0.23, "Hf 5d": 0.23, "Ru 4d": 0.099, "Rh 4d": 0.31}}, "ground_state": {"method": "r²SCAN", "program": "our DFT code", "energy_above_hull_meV_per_atom": 33, "magnetic_order": "none"}, "notes_on_the_results": {"notes": ["Within 1.5 eV of the Fermi level the density of states, per eV and atom and averaged over about 0.1 eV, is highest (1.26) at the lower end of that range. Within 1.5 eV of the Fermi level it is lowest (0.17) at −0.20 eV."]}, "run_times": {"this_property": ["Our DFT code, r²SCAN single point with density of states (4 atoms, 726 k-points, 4,000-point k-mesh for the density of states): 46 s on 4 vCPUs (AMD EPYC)."]}}